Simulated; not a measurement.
{"film": "amorphous In–Ga oxide (In:Ga = 1:2)", "defect": "an oxygen vacancy", "method": "Plane-wave PAW DFT in VASP 6.6.1, with the potentials In_d, Ga_d_GW, Zn, O and H, at 450 eV, in a periodic amorphous cell of about 72 metal atoms, made self-consistent at the one k-point (¼, ¼, ¼). Each run begins with a rough one in PBEsol, which in a charged cell gives a BRMIX warning, as it starts from neutral atoms. Every run is a single point at a structure that r²SCAN relaxed in our DFT code, in a cell that a learned potential had quenched. A defect's structure is a minimum from a search about one site. It needn't be the lowest there, nor its charge the stable one. The cell has one defect for about 100 O, and a uniform background cancels any charge. Its O are matched to the perfect film's by the least movement, which also names any vacant site, and a distance from the defect is from the nearest of that site and its H. The O K edge is the absorption of X-rays by one O's 1s electron, in the dipole approximation, as the mean of three polarisations. The cell is made self-consistent, without spin, with a whole 1s electron or half of one taken from that O and from the cell, in the meta-GGA r²SCAN or LAK. With that density held, the empty levels are found at four special k-points. A line's energy is its level, plus the cost in total energy of the whole hole in the same functional, plus one constant for each method, which puts crystalline ZnO's highest peak at 537.6 eV, the median of seven published spectra, which span 1.1 eV. Lines are Gaussians, 1 eV wide at half height, and there are no vibrations or excitations of a second electron. Everything is for 528 to 548 eV. The edge is where the cross-section first reaches 0.25 Mb, the mean energy is weighted by it, and a peak is a maximum that stands out by 3% of the highest. An initial-state shift is the depth of r²SCAN's 1s level with no hole, less the mean in the perfect cell. For that, the levels of the half of the atoms that lie furthest from the defect are aligned with the perfect cell's. The O is the hydroxyl's, or at a vacancy the one within 4 Å whose level the vacancy changes most, up or down. It's compared with the O at the same site of the perfect film. A film's spectrum would be the mean over all its O. The initial-state shifts aren't corrected for the charged defect's periodic images or background. In, Ga and Zn count as bonded to O within 2.65, 2.35 and 2.5 Å, and to H within 2.45, 2.2 and 2.25, and H to O within 1.3.", "film's_making": "The film is modelled by 8 cubic, periodic and stoichiometric cells of 180 atoms, with no surface and no hydrogen of their own. A learned potential cooled each from a melt, at 10 K/ps from 1,900 to 700 K, at no pressure. r²SCAN relaxed the cells to zero pressure, though a cube keeps a shear stress of about 1 GPa, and aged them: it put a vacancy (neutral, and +2) or a proton at each O, or a hydride beside each metal atom, relaxed, undid that and relaxed again, and kept any form that was over 0.04 eV lower with no O–O or metal–metal bond. A wider search can still find lower ones. A sputtered or ALD film isn't made so, and its structure may differ.", "known_errors": "At three sites in r²SCAN with a whole hole, a 3×3×3 mesh in place of the four k-points changed the cross-section by 1% on average, and moved the edge and peaks by at most 0.1 eV, though a faint peak can come or go. No larger cell was tried, and no second code has repeated a spectrum.", "lab_check": "Six measured peaks of crystalline β-Ga₂O₃, In₂O₃ and Mg(OH)₂ were compared with our nearest ones. On the scale that we had fixed beforehand, from the highest peaks of ZnO and MgO, r²SCAN's with a whole hole were 1.0 eV off on average, or 30% of the peaks' spacing, which misses our bar of 15%. That matched different peaks of MgO, so after seeing the spectra we set the scale here on ZnO alone. On it the miss is 0.5 eV (15%) with a whole hole in either functional, which is no fresh test. Half a hole does as well on the oxides, but gives no separate first peak in the hydroxide. The heights weren't checked, and we found no measured spectrum of a film like these or of a defect.", "series": "O K edges: oxygen vacancies in amorphous In–Ga oxide (In:Ga = 1:2)", "cell": {"name": "cell 5, site 73", "atoms_with_no_defect": "In24 Ga48 O108", "side_Å": 13.04, "film's_density_g/cm³": 5.82}, "charge": "+2", "metals_about_the_vacant_site_in_the_perfect_film": "Ga3", "atoms_within_4_Å_of_the_defect_or_described_below,_by_their_numbers_in_this_cell,_xyz_in_Å": "the vacant site: 0.00 0.00 0.00; O 104: 1.06 0.14 -1.29; Ga 31: 0.89 1.69 -0.28; Ga 50: -0.13 -1.26 -1.74; O 118: -1.77 -1.38 -1.01; O 96: 1.56 1.37 1.44; Ga 43: -1.97 -0.03 1.75; O 110: -0.20 -0.34 2.71; In 1: 1.85 -0.73 2.03; O 137: 0.69 -2.42 1.31; O 81: -2.81 0.70 0.19; O 167: -0.54 2.83 -0.40; O 114: 1.35 -2.37 -1.49; Ga 40: 2.65 -0.97 -1.36; O 171: -1.62 0.96 -2.55; O 122: -1.46 1.88 2.34; O 142: -2.03 -1.93 1.80; O 73: 3.16 -1.01 0.41; Ga 64: -3.04 -0.04 -1.73; Ga 32: -2.35 -2.75 0.16; O 154: 2.21 2.79 -0.93; Ga 39: -0.01 1.42 3.48; Ga 71: -0.47 -2.41 2.85; Ga 68: -1.57 2.77 -2.07; O 95: -0.23 -1.40 -3.60", "about_this_form": ["The film doesn't go back once this defect is undone, so its changes include a lasting rearrangement."], "O": "atom 96", "is": "the most changed O within 4 Å", "neighbours_(and_how_many_O_each_metal_has)": "Ga at 1.87 Å (4 O), In at 2.11 Å (5 O), In at 2.19 Å (6 O)", "from_the_defect_Å": 2.53, "in_the_perfect_film": "Ga at 1.89 Å (5 O), In at 2.06 Å (5 O), In at 2.13 Å (5 O)", "moved_from_there_Å": 0.27, "initial-state_shift_in_r²SCAN_eV": 0.4, "of_which_the_change_from_the_perfect_film_eV": 0.54, "absorption_in_the_perfect_film": {"cross-section_in_Mb_at_every_0.5_eV_from_528_eV": {"r²SCAN, whole hole": "0.00 0.00 0.00 0.00 0.00 0.01 0.03 0.10 0.27 0.49 0.64 0.70 0.79 0.92 0.88 0.94 1.08 0.98 0.81 0.67 0.61 0.67 0.71 0.65 0.54 0.47 0.45 0.43 0.38 0.33 0.31 0.28 0.27 0.27 0.29 0.31 0.31 0.31 0.33 0.34 0.38", "r²SCAN, half a hole": "0.00 0.00 0.00 0.00 0.01 0.02 0.07 0.16 0.30 0.46 0.56 0.60 0.71 0.83 0.87 1.01 1.16 1.15 0.99 0.84 0.87 0.94 0.94 0.83 0.73 0.67 0.60 0.51 0.45 0.42 0.38 0.34 0.33 0.33 0.36 0.36 0.35 0.35 0.35 0.37 0.41", "LAK, whole hole": "0.00 0.00 0.00 0.00 0.00 0.01 0.04 0.11 0.27 0.48 0.62 0.67 0.77 0.92 0.92 1.00 1.07 0.92 0.75 0.62 0.57 0.63 0.67 0.62 0.52 0.46 0.44 0.41 0.37 0.33 0.31 0.28 0.27 0.27 0.29 0.31 0.30 0.30 0.32 0.33 0.37"}, "peaks_in_eV_(and_Mb)": {"r²SCAN, whole hole": "534.6 (0.92), 536.0 (1.08), 538.9 (0.71)", "r²SCAN, half a hole": "536.2 (1.18), 538.7 (0.95)", "LAK, whole hole": "535.9 (1.08), 538.9 (0.67)"}, "edge_eV": {"r²SCAN, whole hole": 531.96, "r²SCAN, half a hole": 531.83, "LAK, whole hole": 531.95}, "mean_energy_eV": {"r²SCAN, whole hole": 538.37, "r²SCAN, half a hole": 538.63, "LAK, whole hole": 538.35}}, "absorption_with_the_defect": {"cross-section_in_Mb_at_every_0.5_eV_from_528_eV": {"r²SCAN, whole hole": "0.00 0.00 0.00 0.00 0.00 0.00 0.03 0.09 0.27 0.66 0.92 0.90 0.86 0.87 0.81 0.80 0.99 1.01 0.83 0.73 0.69 0.65 0.65 0.64 0.58 0.51 0.44 0.36 0.30 0.26 0.24 0.26 0.29 0.30 0.30 0.29 0.28 0.27 0.27 0.28 0.30", "r²SCAN, half a hole": "0.00 0.00 0.00 0.00 0.00 0.01 0.05 0.13 0.33 0.59 0.75 0.79 0.88 0.92 0.83 0.92 1.14 1.11 0.98 0.93 0.92 0.92 0.89 0.87 0.79 0.71 0.61 0.48 0.38 0.32 0.32 0.33 0.34 0.34 0.33 0.33 0.31 0.30 0.30 0.31 0.33", "LAK, whole hole": "0.00 0.00 0.00 0.00 0.00 0.01 0.03 0.10 0.30 0.70 0.90 0.85 0.82 0.85 0.81 0.85 1.01 0.96 0.78 0.67 0.63 0.62 0.63 0.61 0.57 0.50 0.43 0.35 0.29 0.26 0.25 0.26 0.28 0.30 0.30 0.29 0.27 0.27 0.27 0.28 0.30"}, "peaks_in_eV_(and_Mb)": {"r²SCAN, whole hole": "533.1 (0.93), 536.3 (1.04), 544.7 (0.30)", "r²SCAN, half a hole": "534.3 (0.93), 536.2 (1.16)", "LAK, whole hole": "533.0 (0.91), 534.5 (0.85), 536.1 (1.03), 544.7 (0.30)"}, "edge_eV": {"r²SCAN, whole hole": 531.96, "r²SCAN, half a hole": 531.83, "LAK, whole hole": 531.92}, "mean_energy_eV": {"r²SCAN, whole hole": 538.05, "r²SCAN, half a hole": 538.32, "LAK, whole hole": 538.03}}, "change_from_the_perfect_film_eV": {"edge": {"r²SCAN, whole hole": 0.0, "r²SCAN, half a hole": 0.0, "LAK, whole hole": -0.03}, "mean energy": {"r²SCAN, whole hole": -0.32, "r²SCAN, half a hole": -0.31, "LAK, whole hole": -0.32}}, "run_times": ["r²SCAN ground state, with core levels and field gradients, in VASP, 2 runs (179 to 180 atoms): 597 to 662 s each on 16 vCPUs (Intel Xeon).", "r²SCAN single point with a core hole, and its absorption at that density, in VASP, 2 runs (179 to 180 atoms): 2,137 to 2,966 s each on 16 vCPUs (AMD EPYC, Intel Xeon).", "r²SCAN single point with half a core hole, and its absorption at that density, in VASP, 2 runs (179 to 180 atoms): 2,658 to 3,912 s each on 16 vCPUs (AMD EPYC, Intel Xeon).", "LAK single point with a core hole, and its absorption at that density, in VASP, 2 runs (179 to 180 atoms): 2,684 to 2,875 s each on 16 vCPUs (AMD EPYC).", "LAK ground state, with core levels and field gradients, in VASP, 2 runs (179 to 180 atoms): 1,024 to 1,097 s each on 16 vCPUs (AMD EPYC)."]}